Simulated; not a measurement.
{"formula": "LiNpSeS", "space_group": "R3m", "property": "band gap", "method": {"name": "HSE06, without phonons or spin–orbit coupling", "program": "dft", "known_error": "We have no test on such magnets, and in our tests on four magnetic dioxides of actinides HSE06 missed the measured gap by 0.3 eV on average."}, "notes": ["The least direct gap is taken within one spin.", "HSE06 with spin–orbit coupling isn't set up here for magnets.", "Spin–orbit coupling, which is left out, splits a partly filled f shell, and may change this gap markedly.", "Coordinates of k are in the reciprocal axes of the conventional cell.", "The remaining notes are on the crystal's structure and ground state.", "A partly filled 5f shell has several states in r²SCAN, and a calculation can end in one that is up to 0.1 eV per atom above the lowest, with another gap and another ranking of the magnetic orders.", "The ground state's moments on neptunium are the spins alone, without the orbital moments that spin–orbit coupling brings. The real moments on neptunium, and their order, may be quite different, or they may vanish.", "r²SCAN puts the filled 5f levels of neptunium too high and the empty ones too low, so the real gap may be much wider than r²SCAN's.", "r²SCAN can choose the wrong magnetic order, or give one to a crystal that really has none."], "caution": "The crystal's structure or ground state is in some doubt; see the notes after the results.", "values": {"band_gap_eV": 1.09, "gap_type": "indirect", "valence_top_at": "Γ", "conduction_bottom_at": "zone-boundary point k = (0, 0.5, 1)", "least_direct_gap_eV": 1.42, "least_direct_gap_at": "zone-boundary point k = (0, 0.5, 1)", "band_gap_with_spin_orbit_eV": null}, "structure": {"cell": {"a": 4.111, "c": 19.055}, "sites": [["Li", "3a", 0, 0, 0], ["Np", "3a", 0, 0, 0.497], ["Se", "3a", 0, 0, 0.2554], ["S", "3a", 0, 0, 0.7516]], "relaxed_in": "r²SCAN", "starting_structure": "a calculated one from the Alexandria database"}, "ground_state": {"method": "r²SCAN", "program": "dft", "energy_above_hull_meV_per_atom": 32, "band_gap_eV": 0.44, "magnetic_order": "ferromagnetic"}, "notes_on_the_results": {"notes": ["Both edges belong to the majority spin.", "The remaining notes are on the crystal's structure and ground state.", "A distortion to a lower symmetry strains the crystal by up to 0.3% and shifts atoms by up to 0.01 Å, which is averaged out in the structure that is given."]}, "run_times": {"this_property": ["HSE06 single point with band energies, 2 runs (4 atoms, 75 k-points, bands at 7 k-points, spin-polarised): 88 s to 5.7 min each on 16 vCPUs.", "PBEsol+U single point, 2 runs (4 atoms, 30 k-points, spin-polarised): 12 to 19 s each on 4 vCPUs (Intel Xeon).", "PBEsol+U search for the lowest filling of the orbitals (4 atoms, 30 k-points, spin-polarised, light settings): 61 s on 4 vCPUs (Intel Xeon).", "Together these used 2.0 vCPU-hours."]}}